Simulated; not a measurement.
{"formula": "Sc3Pd5Ag", "space_group": "P6_3/mcm", "property": "orbital make-up of the electronic states", "method": {"name": "r²SCAN, with Löwdin's projections of the states", "program": "our DFT code", "known_error": "In our tests on 61 crystals, our DFT code and VASP agreed within 0.05 eV on a centre and 1 point on a share nine times in ten, but another choice of orbitals often changes a share by 10 to 60% of itself, and typically moves a centre by 0.1 eV, or by 0.3 for an early metal's d and 0.7 for a metal's p."}, "notes": ["Our DFT code projects the states on free atoms' orbitals, made orthogonal by Löwdin's method, and our own script averages over energy, so counts and shares are approximate.", "A shell's centre is the mean energy of the middle 80% of its filled states, over all its element's atoms, and its marks are the means around their 10% and 90% points. Its count includes its share of the bonds, so a formally empty shell has one too.", "Energies are from the Fermi level, and states are counted down to −12 eV, or −17 for Sc 3d. A shell may have gaps between its marks, so its centre is a mean and needn't be a level. Weight in a distant band can pull a mark far out, and the centre too.", "Densities of states are of both spins, and are converged to about 5%, except beside narrow peaks and in dips. Those at the Fermi level are averaged over about 0.1 eV, so beside a steep edge they take in its tail.", "The rest of the states lies in shells that aren't named, such as most elements' outer s, or in no orbital, as between the atoms. Most metals' empty p shells aren't projected on, so their neighbours' counts and shares take in part of that weight.", "The d shell of Sc is wide enough to take in part of the neighbours' states, so its weight in the filled states and at the Fermi level can be too high."], "values": {"filled_shells": {"Sc 3d": {"electrons_per_atom": 1.7, "centre_eV": -2.79, "lower_mark_eV": -4.9, "upper_mark_eV": -0.3}, "Pd 4d": {"electrons_per_atom": 9.3, "centre_eV": -3.41, "lower_mark_eV": -4.7, "upper_mark_eV": -2.0}, "Ag 4d": {"electrons_per_atom": 9.8, "centre_eV": -5.13, "lower_mark_eV": -6.0, "upper_mark_eV": -3.3}}, "states_at_the_fermi_level_per_eV_per_atom": 0.49, "mean_states_per_eV_per_atom_in_ranges_from_the_fermi_level": {"−1.5 to 0 eV": 0.35, "−0.3 to 0 eV": 0.42, "0 to 0.3 eV": 0.57, "0 to 1.5 eV": 0.68}, "shares_at_the_fermi_level_percent": {"Sc 3d": 44, "Pd 4d": 17, "Ag 4d": 2, "the rest": 37}, "states_at_the_fermi_level_per_eV_per_atom_of_its_element": {"Sc 3d": 0.65, "Pd 4d": 0.15, "Ag 4d": 0.08}}, "structure": {"cell": {"a": 7.981, "c": 5.518}, "sites": [["Sc", "6g", 0.3566, 0, 0.25], ["Pd", "4d", "1/3", "2/3", 0], ["Pd", "6g", 0.6832, 0, 0.25], ["Ag", "2b", 0, 0, 0]], "relaxed_in": "r²SCAN", "starting_structure": "a calculated one from the Alexandria database"}, "ground_state": {"method": "r²SCAN", "program": "our DFT code", "energy_above_hull_meV_per_atom": 35, "magnetic_order": "none"}, "notes_on_the_results": {"notes": ["Within 1.5 eV of the Fermi level the density of states, per eV and atom and averaged over about 0.1 eV, is highest (0.87) at +1.10 eV. Within 1.5 eV of the Fermi level it is lowest (0.14) at −1.15 eV."]}, "run_times": {"this_property": ["Our DFT code, r²SCAN single point with density of states (18 atoms, 175 k-points, 1,200-point k-mesh for the density of states): 59 s on 16 vCPUs (Intel Xeon)."]}}